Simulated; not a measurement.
{"formula": "YFePdGe2", "space_group": "I-4m2", "property": "plasma frequency and Fermi velocity", "method": {"name": "r²SCAN", "program": "The DFT code and BoltzTraP2 26.3.1", "known_error": "In our tests on 28 metals, its plasma frequencies missed the measured ones by 13% in the median and were mostly too high, most of all in the magnets Fe and FeSn, at 1.7 and 2.6 times the measured."}, "notes": ["BoltzTraP2 interpolated the bands from 207 irreducible k-points. The sums over the Fermi surface are at 300 K, without spin–orbit coupling. The plasma frequency is Drude's, unscreened. All electrons are taken to have one mean free path λ, which isn't calculated. Correlations that make electrons heavier are left out.", "These are the figures of the magnetic order that is given, and can change much with that order.", "The remaining notes are on the crystal's structure and ground state.", "r²SCAN puts the magnetic metals Cr, Fe and Co too low in energy beside many of their compounds, so one that has been made can seem unstable, most of all where that element is among its competing phases.", "r²SCAN can give a metal moments that are too large, or that the real one lacks, and can choose the wrong order."], "caution": "The crystal's structure or ground state is in some doubt; see the notes after the results.", "values": {"plasma_frequency_eV": 1.93, "rms_fermi_velocity_1e5_m_per_s": 2.55, "resistivity_times_mean_free_path_1e-16_ohm_m2": 34.7, "lowest_plasma_frequency_eV": 1.93, "highest_plasma_frequency_eV": 1.94, "resistivity_times_mean_free_path_along_best_axis_1e-16_ohm_m2": 33.9, "resistivity_times_mean_free_path_along_worst_axis_1e-16_ohm_m2": 35.2}, "structure": {"cell": {"a": 4.116, "c": 10.39}, "sites": [["Y", "2a", 0, 0, 0], ["Fe", "2c", 0, 0.5, 0.25], ["Pd", "2d", 0, 0.5, 0.75], ["Ge", "4e", 0, 0, 0.3814]], "relaxed_in": "r²SCAN", "starting_structure": "a calculated one from the Open Quantum Materials Database"}, "ground_state": {"method": "r²SCAN", "program": "dft", "energy_above_hull_meV_per_atom": 36, "magnetic_order": "antiferromagnetic"}, "notes_on_the_results": {"notes": ["The plasma frequency is 1.93 eV in the ab plane and 1.94 along c, with a root mean square of 1.93. On their own k-mesh, these sums have 0.39 states per eV and atom at the Fermi level.", "The resistivity times λ is 35.2 × 10⁻¹⁶ Ω m² in the ab plane and 33.9 along c, with a harmonic mean of 34.7.", "The remaining notes are on the crystal's structure and ground state.", "In its magnetic order, a distortion strains the crystal by up to 0.4%, which is averaged out in the structure that is given."]}, "run_times": {"this_property": ["r²SCAN single point with band energies, 3 runs (10 atoms, 560 k-points, spin-polarised): from 31 s (bands at 84 k-points) to 74 s (bands at 207 k-points) on 16 vCPUs, summing to 2.8 min.", "BoltzTraP2, band interpolation and Boltzmann transport, 2 runs (10 atoms, 12 bands): 4 s (84 irreducible k-points) and 5 s (207 irreducible k-points) on 4 vCPUs (AMD EPYC).", "Together these used 45 vCPU-minutes."]}}